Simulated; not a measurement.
{"formula": "KNaSrCl4", "space_group": "Imma", "property": "effective masses", "method": {"name": "r²SCAN+rVV10 without spin–orbit coupling or phonons, as the bare bands' conductivity masses, averaged over each edge's carriers at 300 K", "program": "The DFT code and BoltzTraP2 26.3.1", "known_error": "We have no test on bands as narrow as its holes', whose masses depend strongly on the functional, and whose real carriers often hop as small polarons, while in our tests the electrons' masses of 12 semiconductors were 8% off HSE06's."}, "notes": ["A carrier's mass is the harmonic mean over directions.", "The distance to the next band is the least at one k-point, among the states within 0.1 eV of the edge.", "Values are capped at 50 mₑ. A heavier mass is only rough, and the interpolation's noise can make it far too light.", "The remaining notes are on the crystal's structure and ground state.", "The gap of a halide in r²SCAN+rVV10 is typically 25 to 35% too narrow, by our tests."], "caution": "The crystal's structure or ground state is in some doubt; see the notes after the results.", "values": {"electron_mass_mₑ": 0.5, "electron_masses_by_direction_mₑ": {"along b": 0.45, "along a": 0.48, "along c": 0.58}, "electron_density_of_states_mass_mₑ": 0.49, "effective_density_of_conduction_states_at_300_K_per_cm3": 8.6e+18, "conduction_bottom_at": "Γ", "distance_to_the_next_conduction_band_eV": 1.39, "hole_mass_mₑ": 6.7, "hole_masses_by_direction_mₑ": {"along b": 3.6, "along c": 6.6, "along a": "over 50"}, "hole_density_of_states_mass_mₑ": 6.6, "effective_density_of_valence_states_at_300_K_per_cm3": 4.2e+20, "valence_top_at": "Γ", "distance_to_the_next_valence_band_eV": 0.01}, "structure": {"cell": {"a": 9.447, "b": 9.117, "c": 9.539}, "sites": [["K", "4e", 0, 0.25, 0.5848], ["Na", "4c", 0.25, 0.25, 0.25], ["Sr", "4a", 0, 0, 0], ["Cl", "8h", 0, 0.0597, 0.2922], ["Cl", "8i", 0.1882, 0.25, -0.0307]], "relaxed_in": "r²SCAN+rVV10", "starting_structure": "a calculated one from the Alexandria database"}, "ground_state": {"method": "r²SCAN+rVV10", "program": "dft", "energy_above_hull_meV_per_atom": 69, "magnetic_order": "none"}, "notes_on_the_results": {"notes": ["Holes, whose edge lies at Γ: 3.58 mₑ along b, 6.63 along c and 54 along a, with a harmonic mean of 6.68. Their density-of-states mass, with all bands and valleys, is 6.57 mₑ. At the edge's own wavevector, the next band lies 0.18 eV lower. Among the states within 0.1 eV of the edge, that vertical distance falls to about 0.01 eV.", "The remaining notes are on the crystal's structure and ground state.", "The crystal's relaxation moved far from the starting structure."]}, "run_times": {"this_property": ["r²SCAN+rVV10 single point with band energies, 6 runs (14 atoms, 3×3×3 k-mesh): from 7 s (bands at 27 k-points) to 21 s (bands at 320 k-points) on 16 vCPUs, summing to 81 s.", "BoltzTraP2, band interpolation and Boltzmann transport (14 atoms, 9 bands, 282 irreducible k-points): 9 s on 4 vCPUs (Intel Xeon).", "Together these used 22 vCPU-minutes."]}}